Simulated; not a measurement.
{"formula": "Sr2Pt3GeSi4", "space_group": "P-4m2", "property": "electric field gradients and quadrupole couplings", "method": {"name": "r²SCAN", "program": "dft", "known_error": "These runs use's own PAW data, which differ from the ground state's."}, "notes": ["The gradients are for atoms at rest. Vzz is the tensor's principal value of largest size. A coupling is the size of eQVzz/h, for the isotope's tabulated quadrupole moment Q (Stone, IAEA, INDC(NDS)-0833, 2021). A site's number counts its element's sites in the structure's order.", "Spin–orbit coupling is left out, which can move the gradients at and beside Pt. In our tests it moved some heavy elements' by next to nothing, and Bi's in Bi₂Se₃ by over half."], "caution": "Some of these results are doubtful; see the notes after them.", "values": {"sites": {"Sr": {"Vzz_1e21_V_per_m2": -2.45, "asymmetry": 0.77, "isotope": "87Sr", "quadrupole_coupling_size_MHz": 18.1, "highest_NQR_line_MHz": 2.87}, "Pt1": {"Vzz_1e21_V_per_m2": -10.7, "asymmetry": 0.0, "Vzz_axis": "along c"}, "Pt2": {"Vzz_1e21_V_per_m2": 3.17, "asymmetry": 0.25, "Vzz_axis": "at right angles to c"}, "Ge": {"Vzz_1e21_V_per_m2": -15.3, "asymmetry": 0.0, "isotope": "73Ge", "quadrupole_coupling_size_MHz": 72.3, "highest_NQR_line_MHz": 12.1}, "Si1": {"Vzz_1e21_V_per_m2": -2.89, "asymmetry": 0.0}, "Si2": {"Vzz_1e21_V_per_m2": -2.49, "asymmetry": 0.0}, "Si3": {"Vzz_1e21_V_per_m2": 2.95, "asymmetry": 0.07}}}, "structure": {"cell": {"a": 4.322, "c": 9.971}, "sites": [["Sr", "2g", 0, 0.5, 0.253], ["Pt", "1a", 0, 0, 0], ["Pt", "2g", 0, 0.5, 0.6185], ["Ge", "1b", 0.5, 0.5, 0], ["Si", "1c", 0.5, 0.5, 0.5], ["Si", "1d", 0, 0, 0.5], ["Si", "2g", 0, 0.5, 0.8637]], "relaxed_in": "r²SCAN", "starting_structure": "a calculated one from the Alexandria database"}, "ground_state": {"method": "r²SCAN", "program": "dft", "energy_above_hull_meV_per_atom": 40, "magnetic_order": "none"}, "notes_on_the_results": {"notes": ["At Pt1, a coarser mesh of k-points changes the gradient by 5%.", "By Löwdin's projections in the DFT code, Pt1's d orbitals hold 9.01 electrons, and dxy + dx²−y² − (dxz + dyz)/2 − dz² is −0.03, with z along the axis of Vzz; Pt2's d orbitals hold 8.94 electrons, and dxy + dx²−y² − (dxz + dyz)/2 − dz² is +0.02, with z along the axis of Vzz. These counts move charge from anions to cations, so they compare only between sites with like neighbours, and to about 0.03 electron. A positive imbalance makes Vzz more positive, but uneven p orbitals, which aren't counted, often outweigh it.", "The gradient at Pt1 and Pt2 is what is left of large parts that cancel.", "At Sr, Ge, Si1, Si2 and Si3, a coarser mesh of k-points may change the gradient by up to a quarter, or by 0.04 × 10²¹ V/m² where it is small.", "We haven't compared a gradient at Pt1 and Pt2 with measurement, so the known error doesn't cover it."]}, "run_times": {"this_property": ["r²SCAN single point with electric field gradients (10 atoms, 2,250 k-points): 80 s on 4 vCPUs (Intel Xeon).", "r²SCAN single point with electric field gradients on a coarser k-mesh as a check (10 atoms, 968 k-points): 23 s on 4 vCPUs (Intel Xeon).", "r²SCAN single point (10 atoms, 486 k-points): 31 s on 4 vCPUs (AMD EPYC).", "Together these used 8.9 vCPU-minutes."]}}